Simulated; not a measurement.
{"formula": "C14H18Cl2N2O2Ti", "space_group": "Cc", "property": "refractive index and optical absorption", "method": {"name": "r²SCAN+rVV10 by independent particles, moved to HSE06's gap, without excitons, local fields, phonons or spin–orbit coupling", "program": "dft", "known_error": "In our tests on three crystals of molecules or rare-gas atoms the refractive index was 6 to 9% too high, partly because their relaxed cells are denser than the measured ones."}, "notes": ["The onsets rest on HSE06's gap, which is too narrow in such crystals, and leave out excitons, which lower a real edge and so take back much of that error, or reverse it. In our two tests, that gap lay 0.3 and 0.4 eV above the measured edge of absorption.", "The remaining notes are on the crystal's structure and ground state.", "In a crystal of molecules, the gap in r²SCAN+rVV10 was typically 35 to 45% narrower than by G₀W₀ in our tests."], "caution": "The crystal's structure or ground state is in some doubt; see the notes after the results.", "structure": {"cell": {"a": 6.527, "b": 15.542, "c": 15.896, "beta": 93.69}, "sites": [["N", "4a", 0.008, 0.0411, 0.003], ["N", "4a", 0.0493, 0.0993, 0.1735], ["H", "4a", 0.0634, 0.1054, 0.8042], ["H", "4a", 0.0335, 0.3865, 0.4519], ["H", "4a", 0.0771, 0.4005, 0.9107], ["H", "4a", 0.0303, 0.1434, 0.4487], ["H", "4a", 0.0808, 0.2864, 0.9196], ["H", "4a", 0.0898, 0.3151, 0.1708], ["H", "4a", 0.1834, 0.3518, 0.0042], ["H", "4a", 0.14, 0.3469, 0.7787], ["H", "4a", 0.178, 0.2133, 0.3885], ["H", "4a", 0.195, 0.3548, 0.3154], ["H", "4a", 0.2554, 0.0421, 0.9286], ["H", "4a", 0.1984, 0.1009, 0.3753], ["H", "4a", 0.2404, 0.4577, 0.5662], ["H", "4a", 0.2747, 0.216, 0.0489], ["H", "4a", 0.2757, 0.1982, 0.7494], ["H", "4a", 0.3262, 0.473, 0.7268], ["H", "4a", 0.3342, 0.2061, 0.5321], ["H", "4a", 0.4358, 0.2126, 0.1415], ["Ti", "4a", 0.2257, 0.0041, 0.6098], ["C", "4a", 0.0285, 0.2524, 0.1853], ["C", "4a", 0.0619, 0.3465, 0.954], ["C", "4a", 0.095, 0.0589, 0.9309], ["C", "4a", 0.1226, 0.1781, 0.1581], ["C", "4a", 0.1784, 0.1517, 0.4216], ["C", "4a", 0.1923, 0.4016, 0.4429], ["C", "4a", 0.2829, 0.3834, 0.3683], ["C", "4a", 0.2779, 0.3373, 0.7456], ["C", "4a", 0.3086, 0.4405, 0.5083], ["C", "4a", 0.3085, 0.1789, 0.1071], ["C", "4a", 0.3522, 0.1508, 0.4901], ["C", "4a", 0.353, 0.2556, 0.7294], ["C", "4a", 0.3807, 0.4081, 0.717], ["C", "4a", 0.4879, 0.4044, 0.362], ["O", "4a", 0.3423, 0.0759, 0.5405], ["O", "4a", 0.3656, 0.0952, 0.0877], ["Cl", "4a", 0.4018, 0.0284, 0.7414], ["Cl", "4a", 0.4566, 0.3992, 0.1393]], "relaxed_in": "r²SCAN+rVV10", "starting_structure": "a measured one from the Crystallography Open Database"}, "values": {"refractive_index_at_long_wavelengths": 1.74, "electronic_permittivity": 3.04, "refractive_index_at_589_nm": 1.78, "refractive_index_at_589_nm_by_polarisation": {"at 41° from c": 1.71, "along b": 1.8, "at 37° from a": 1.84}, "birefringence_at_long_wavelengths": 0.118, "birefringence_at_589_nm": 0.129, "abbe_number": 25, "onset_of_direct_absorption_at_1_per_μm_eV": 4.54, "onset_above_band_gap_eV": 0.05, "onset_of_direct_absorption_at_10_per_μm_eV": 4.68, "direct_absorption_at_589_nm_per_μm": 0, "efficiency_of_an_ideal_solar_cell_0.5_μm_thick_by_direct_absorption_percent": 0.0}, "ground_state": {"method": "r²SCAN+rVV10", "program": "dft", "energy_above_hull_meV_per_atom": 195, "magnetic_order": "none"}, "notes_on_the_results": {"notes": ["Every transition is moved up by 0.99 eV, which makes the least direct gap 4.49 eV, as in HSE06. That is also its band gap.", "The transition across r²SCAN+rVV10's least direct gap, at Γ, is weak: its Kane energy 2|p|²/m is 0.01 eV, as a mean over polarisations. The first transition at that point whose mean Kane energy is 1 eV or more lies 0.87 eV higher.", "Some polarisation reaches 1 per μm at 4.52 eV, and at 4.64 eV all of them do, a spread of 0.12 eV. The first polarisation lies along b and the last nearly perpendicular to the ab plane, 90° apart.", "Up to 11 eV, the mean ε₂, smoothed by 0.1 eV, has 5 peaks, of which the lowest in energy and the most prominent are 2.7 at 5.4 eV, 3.7 at 5.8 eV, 3.4 at 6.5 eV and 2.0 at 7.8 eV.", "The remaining notes are on the crystal's structure and ground state.", "The crystal's relaxation moved far from the starting structure."]}, "run_times": {"this_property": ["HSE06 single point with band energies (78 atoms, 12 k-points, bands at 4 k-points): 84 s on 32 vCPUs (Intel Xeon).", "r²SCAN+rVV10 single point with independent-particle optics (78 atoms, 24 k-points, 324 bands, k·p interpolation between the k-points): 2.4 min on 16 vCPUs (Intel Xeon).", "r²SCAN+rVV10 single point with independent-particle optics (78 atoms, 24 k-points, 1 k-point for the optics, 129 empty bands): 2.0 min on 16 vCPUs (Intel Xeon).", "Together these used 1.9 vCPU-hours."]}}